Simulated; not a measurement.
{"formula": "LiNbRuSn", "space_group": "F-43m", "property": "band gap", "method": {"name": "HSE06, without phonons or spin–orbit coupling, but for the values that name the coupling", "program": "dft", "known_error": "In our tests on 13 compounds of Ru, Rh or Os without moments, to which it gave under 2.3 eV, HSE06's gap was always wider than the measured one, by 0.35 eV on average."}, "notes": ["HSE06's band edges were sought on its k-mesh, at points where the ground state's bands lie at or near their edges, and where its own levels pointed to a narrower gap. So a place that symmetry doesn't fix is usually taken from those bands, and is only rough.", "The change that spin–orbit coupling makes to the gap is from HSE06 made self-consistent with it.", "Coordinates of k are in the reciprocal axes of the conventional cell."], "values": {"band_gap_eV": 1.0, "gap_type": "indirect", "valence_top_at": "L", "conduction_bottom_at": "X", "least_direct_gap_eV": 1.74, "least_direct_gap_at": "near k = (0.94, 0.5, 0)", "band_gap_with_spin_orbit_eV": 0.99, "least_direct_gap_with_spin_orbit_eV": 1.62}, "structure": {"cell": {"a": 6.305}, "sites": [["Li", "4a", 0, 0, 0], ["Nb", "4c", 0.25, 0.25, 0.25], ["Ru", "4b", 0.5, 0.5, 0.5], ["Sn", "4d", 0.75, 0.75, 0.75]], "relaxed_in": "r²SCAN", "starting_structure": "a calculated one from the Alexandria database"}, "ground_state": {"method": "r²SCAN", "program": "dft", "energy_above_hull_meV_per_atom": 0, "band_gap_eV": 0.63, "band_gap_with_spin_orbit_eV": 0.62, "magnetic_order": "none"}, "run_times": {"this_property": ["HSE06 single point with band energies, 2 runs (4 atoms): 4 s (4×4×4 k-mesh, bands at 1 k-point) and 12 s (6×6×6 k-mesh, bands at 4 k-points) on 16 vCPUs (Intel Xeon).", "HSE06+SOC single point with band energies (4 atoms, 4×4×4 k-mesh, bands at 1 k-point): 16 s on 16 vCPUs (Intel Xeon).", "Together these used 8.5 vCPU-minutes."]}}